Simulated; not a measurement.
{"formula": "Ba3SrRu2O9", "space_group": "C2/c", "property": "electric field gradients and quadrupole couplings", "method": {"name": "r²SCAN", "program": "dft", "known_error": "In our tests on 74 crystals, none a known magnet or with a U, 83 quadrupole couplings lay typically 10% from the measured ones, but small ones can be far off, and in four salts with nearly degenerate d orbitals Fe's Mössbauer splittings were mostly 1.6 to 3 times too large."}, "notes": ["The gradients are for atoms at rest. Vzz is the tensor's principal value of largest size. A coupling is the size of eQVzz/h, for the isotope's tabulated quadrupole moment Q (Stone, IAEA, INDC(NDS)-0833, 2021). A site's number counts its element's sites in the structure's order.", "The gradients are those of the magnetic state, whose order, uneven filling of the orbitals or slight distortion can give a site a gradient or an asymmetry that the structure's symmetry forbids. Where it makes a site's atoms differ, the largest is given. An NQR line leaves out the hyperfine field of that order, which would split it.", "The remaining notes are on the crystal's structure and ground state.", "r²SCAN can choose the wrong magnetic order, or give one to a crystal that really has none."], "caution": "Some of these results are doubtful; see the notes after them.", "structure": {"cell": {"a": 6, "b": 10.322, "c": 15.071, "beta": 92.1}, "sites": [["Ba", "4e", 0, 0.0072, 0.25], ["Ba", "8f", 0.01, 0.3345, 0.6025], ["Sr", "4a", 0, 0, 0], ["Ru", "8f", 0.0225, 0.3334, 0.1607], ["O", "4e", 0, 0.485, 0.25], ["O", "8f", 0.0492, 0.1759, 0.0995], ["O", "8f", 0.1784, 0.4058, 0.4241], ["O", "8f", 0.2219, 0.2613, 0.2638], ["O", "8f", 0.2249, 0.0935, 0.8908]], "relaxed_in": "r²SCAN", "starting_structure": "a calculated one from the Materials Project"}, "values": {"sites": {"Ba1": {"Vzz_1e21_V_per_m2": 10.0, "asymmetry": 0.68, "isotope": "137Ba", "quadrupole_coupling_size_MHz": 57.1, "highest_NQR_line_MHz": 30.7}, "Ba2": {"Vzz_1e21_V_per_m2": 4.87, "asymmetry": 0.8, "isotope": "137Ba", "quadrupole_coupling_size_MHz": 27.8, "highest_NQR_line_MHz": 15.3}, "Sr": {"Vzz_1e21_V_per_m2": -3.08, "asymmetry": 0.96, "isotope": "87Sr", "quadrupole_coupling_size_MHz": 22.7, "highest_NQR_line_MHz": 3.49}, "Ru": {"Vzz_1e21_V_per_m2": -2.01, "asymmetry": 0.59, "isotope": "101Ru", "quadrupole_coupling_size_MHz": 22.4, "highest_NQR_line_MHz": 6.35}, "O1": {"Vzz_1e21_V_per_m2": -5.76, "asymmetry": 0.06, "Vzz_axis": "at 90° to its shortest bond (to Ru)", "isotope": "17O", "quadrupole_coupling_size_MHz": 3.56, "highest_NQR_line_MHz": 1.07}, "O2": {"Vzz_1e21_V_per_m2": 5.82, "asymmetry": 0.14, "Vzz_axis": "towards a neighbouring Ru", "isotope": "17O", "quadrupole_coupling_size_MHz": 3.6, "highest_NQR_line_MHz": 1.08}, "O3": {"Vzz_1e21_V_per_m2": 5.36, "asymmetry": 0.23, "Vzz_axis": "towards a neighbouring Ru", "isotope": "17O", "quadrupole_coupling_size_MHz": 3.32, "highest_NQR_line_MHz": 0.986}, "O4": {"Vzz_1e21_V_per_m2": -5.64, "asymmetry": 0.06, "Vzz_axis": "at 89° to its shortest bond (to Ru)", "isotope": "17O", "quadrupole_coupling_size_MHz": 3.49, "highest_NQR_line_MHz": 1.05}, "O5": {"Vzz_1e21_V_per_m2": 5.4, "asymmetry": 0.4, "Vzz_axis": "towards a neighbouring Ru", "isotope": "17O", "quadrupole_coupling_size_MHz": 3.34, "highest_NQR_line_MHz": 0.974}}}, "ground_state": {"method": "r²SCAN", "program": "dft", "energy_above_hull_meV_per_atom": 0, "magnetic_order": "antiferromagnetic"}, "notes_on_the_results": {"notes": ["By Löwdin's projections, O1's p orbital along the axis of Vzz holds 1.74 electrons, and the two across it 1.61 each on average; O2's p orbital along the axis of Vzz holds 1.52 electrons, and the two across it 1.68 each on average; O4's p orbital along the axis of Vzz holds 1.73 electrons, and the two across it 1.61 each on average. These counts move charge from anions to cations, so they compare only between sites with like neighbours, and to about 0.03 electron. In our tests an imbalance of under 0.2 electron followed the gradient poorly.", "Where the asymmetry is near 1, Vzz's sign and axis say little.", "The remaining notes are on the crystal's structure and ground state.", "Without a U, the gap in r²SCAN of a compound with moments on an open d shell can be several times too narrow.", "The ground state leaves out spin–orbit coupling, which is strong on Ru, and can change or remove the moments, and with them the order and any gap."]}, "run_times": {"this_property": ["r²SCAN single point with electric field gradients (30 atoms, 96 k-points, spin-polarised): 72 s on 16 vCPUs (AMD EPYC).", "r²SCAN single point (30 atoms, 96 k-points, spin-polarised): 59 s on 16 vCPUs (AMD EPYC).", "Together these used 35 vCPU-minutes."]}}